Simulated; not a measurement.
{"formula": "Sr3CaSe4", "space_group": "P4/mmm", "property": "relaxed structure and formation energy", "method": {"name": "r²SCAN+rVV10", "program": "dft"}, "notes": ["A learned potential took the relaxation's first steps, and DFT finished it. No distortion of lower symmetry was looked for, except any that an order of spins or orbitals brings, so the crystal may be unstable against one.", "The hull is built from a list of measured and predicted phases of these elements, in the same method. Most of those were relaxed by a learned potential and then loosely by DFT, which in a few left the potential's cell as it was.", "A label such as Sr1 counts that element's sites, in the structure's order.", "The formation energy is relative to fcc Sr (ferromagnetic in r²SCAN+rVV10, unlike the real metal; the moments lower that metal by about 8 meV per Sr atom), fcc Ca and trigonal Se.", "The gap in r²SCAN+rVV10 is typically 20 to 30% too narrow, by our tests."], "values": {"formation_energy_eV_per_atom": -2.359, "energy_above_hull_meV_per_atom": 16, "cohesive_energy_eV_per_atom": 4.72, "band_gap_eV": 2.55, "gap_is_direct": true, "least_direct_gap_eV": 2.55, "density_g_per_cm3": 4.38, "volume_Å3_per_atom": 29.32, "magnetic_order": "none", "dimensions_of_bonding": 3, "is_polar": false, "nearest_neighbours_Å": {"Ca–Se": 3.0, "Sr–Se": 3.04}, "neighbours": {"Sr1": "6 Se (4 at 3.09 and 2 at 3.15 Å) [SrSe₆ octahedron]", "Sr2": "6 Se (1 at 3.04, 4 at 3.09 and 1 at 3.12 Å) [SrSe₆ octahedron]", "Ca": "6 Se (2 at 3.00 and 4 at 3.09 Å) [CaSe₆ octahedron]", "Se1": "6 Sr (4 at 3.09 and 2 at 3.12 Å)", "Se2": "2 Sr at 3.04 Å and 4 Ca at 3.09 Å", "Se3": "1 Ca at 3.00 Å and 5 Sr (4 at 3.09 and 1 at 3.15 Å)"}, "lowest_mixture_of_other_formulas": [{"formula": "SrSe", "space_group": "Fm-3m", "share_of_atoms": 0.75, "formation_energy_eV_per_atom": -2.388, "structure_is_from": "the Materials Project"}, {"formula": "CaSe", "space_group": "Fm-3m", "share_of_atoms": 0.25, "formation_energy_eV_per_atom": -2.337, "structure_is_from": "the Materials Project"}], "energy_above_that_mixture_meV_per_atom": 16}, "structure": {"cell": {"a": 4.364, "c": 12.317}, "sites": [["Sr", "1a", 0, 0, 0], ["Sr", "2h", 0.5, 0.5, 0.2532], ["Ca", "1b", 0, 0, 0.5], ["Se", "1c", 0.5, 0.5, 0], ["Se", "1d", 0.5, 0.5, 0.5], ["Se", "2g", 0, 0, 0.2561]], "relaxed_in": "r²SCAN+rVV10", "before_relaxation": {"source": "a calculated one from the Open Quantum Materials Database", "space_group": "P4/mmm", "cell": {"a": 4.396, "c": 12.402}, "sites": [["Sr", "1a", 0, 0, 0], ["Sr", "2h", 0.5, 0.5, 0.2533], ["Ca", "1b", 0, 0, 0.5], ["Se", "1c", 0.5, 0.5, 0], ["Se", "1d", 0.5, 0.5, 0.5], ["Se", "2g", 0, 0, 0.2562]]}}, "notes_on_the_results": {"notes": ["Through its 6 Se, Sr1 shares edges with 12 Sr, and corners with 4 Sr (Sr–Se–Sr 180°) and 2 Ca. Through its 6 Se, Sr2 shares edges with 8 Sr and 4 Ca, and corners with 6 Sr (Sr–Se–Sr 179 to 180°). Through its 6 Se, Ca shares edges with 8 Sr and 4 Ca, and corners with 2 Sr and 4 Ca (Ca–Se–Ca 180°).", "Another structure of this formula, one from Alexandria in space group Cmmm, lies 4 meV per atom below the crystal, which counts as a tie, and has nearly the same volume.", "No moments survive from a start with parallel spins.", "The band gap is direct, at Γ."], "on_the_method": {"known_error": "On compounds with a large volume per atom in our tests, it missed measured formation enthalpies by 0.06 eV per atom and volumes by 1.7% on average. Its competing phases and elements may have used any of our builds. Put on one zero, their energies agreed within 0.13 meV per atom in nine of ten, but about one magnetic run in fifty ended in another state."}}, "run_times": {"relaxation_and_ground_state": ["The learned potential PET-MAD, first guess at the structure, which DFT may not use (8 atoms): 10 s on 4 vCPUs (AMD EPYC).", "r²SCAN+rVV10 single point, 2 runs (8 atoms): 9 s (36 k-points, spin-polarised) and 11 s (243 k-points) on 4 vCPUs (AMD EPYC).", "r²SCAN+rVV10 relaxation (8 atoms, 36 k-points, 5 steps): 13 s on 4 vCPUs (AMD EPYC).", "r²SCAN+rVV10 single point with band energies, 3 runs (8 atoms, 36 k-points): from 6 s (bands at 10 k-points) to 11 s (bands at 40 k-points) on 4 vCPUs (AMD EPYC), summing to 24 s.", "Together these used 4.5 vCPU-minutes."]}}